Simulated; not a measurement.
{"formula": "PdTiO4", "space_group": "I4_1md", "property": "band gap under pressure", "method": {"name": "r²SCAN, from cells of slightly less and more volume with the shape and atoms relaxed, at 0 K", "program": "dft", "known_error": "In our tests of r²SCAN on nine mostly stiff crystals without moments, the gap's dE/d ln V was on average 1.0 eV from the measured one and its dE/dP 7 meV per GPa, though a soft crystal's error per GPa can be many times that."}, "caution": "The crystal's structure or ground state is in some doubt; see the notes after the results.", "structure": {"cell": {"a": 6.477, "c": 6.044}, "sites": [["Pd", "4a", 0, 0, 0], ["Ti", "4a", 0, 0, 0.4919], ["O", "8b", 0, 0.305, 0.5038], ["O", "8b", 0, 0.306, 0.99]], "relaxed_in": "r²SCAN", "starting_structure": "a calculated one from the Alexandria database"}, "values": {"gap_slope_with_pressure_meV_per_GPa": 10.5, "gap_slope_with_log_volume_eV": -2.39, "least_direct_gap_slope_with_log_volume_eV": -2.35, "hydrostatic_bulk_modulus_GPa": 227}, "ground_state": {"method": "r²SCAN", "program": "dft", "energy_above_hull_meV_per_atom": 27, "band_gap_eV": 0.84, "magnetic_order": "none"}, "notes_on_the_results": {"notes": ["With 2% less and more volume (steps of 0.02 in ln V), and the shape and atoms relaxed, the pressure changes by +4.77 and −4.31 GPa, which is a bulk modulus of 227 GPa. Each 1% of volume changes a by 0.40% and c by 0.19%.", "The r²SCAN gap changes by +47 meV when squeezed and by −48 meV when stretched, so dE/d ln V is −2.39 eV and dE/dP is 10.5 meV per GPa.", "The least direct gap changes by +47 meV when squeezed and by −47 meV when stretched, so its dE/d ln V is −2.35 eV and its dE/dP is 10.3 meV per GPa.", "The remaining notes are on the crystal's structure and ground state.", "In our tests on compounds of Rh, Ir, Pd, Pt or Au with oxygen or a halogen, so narrow a gap in r²SCAN was typically 45 to 65% narrower than HSE06's, which may itself be too wide."]}, "run_times": {"this_property": ["r²SCAN relaxation in a fixed cell, 5 runs (12 atoms, 7×7×7 k-mesh): from 6 s to 13 s (both of those: 2 steps) on 16 vCPUs, summing to 51 s.", "r²SCAN single point with band energies, 3 runs (12 atoms, 192 k-points, bands at 41 k-points): 11 to 12 s each on 4 vCPUs (AMD EPYC), summing to 34 s.", "Together these used 16 vCPU-minutes."]}}